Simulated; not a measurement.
{"formula": "Ta2Mo9", "space_group": "C2/m", "property": "electric field gradients and quadrupole couplings", "method": {"name": "r²SCAN", "program": "dft", "known_error": "In our tests on 74 crystals, 83 quadrupole couplings of various elements lay typically 10% from the measured ones, and within 25% four times in five, though small ones can be far off."}, "notes": ["The gradients are for atoms at rest. Vzz is the tensor's principal value of largest size. A coupling is the size of eQVzz/h, for the isotope's tabulated quadrupole moment Q (Stone, IAEA, INDC(NDS)-0833, 2021). A site's number counts its element's sites in the structure's order.", "Spin–orbit coupling is left out, which can move the gradients at and beside Ta. In our tests it moved some heavy elements' by next to nothing, and Bi's in Bi₂Se₃ by over half."], "caution": "Some of these results are doubtful; see the notes after them.", "structure": {"cell": {"a": 16.2, "b": 3.173, "c": 7.097, "beta": 105.18}, "sites": [["Ta", "4i", 0.0909, 0, 0.4552], ["Mo", "2a", 0, 0, 0], ["Mo", "4i", 0.1815, 0, 0.9098], ["Mo", "4i", 0.2708, 0, 0.3609], ["Mo", "4i", 0.3619, 0, 0.8205], ["Mo", "4i", 0.4535, 0, 0.2658]], "relaxed_in": "r²SCAN", "starting_structure": "a guess, made by putting other elements into another crystal's structure, and relaxing or resizing it with learned potentials"}, "values": {"sites": {"Ta": {"Vzz_1e21_V_per_m2": 3.45, "asymmetry": 0.42, "isotope": "181Ta", "quadrupole_coupling_size_MHz": 265, "highest_NQR_line_MHz": 55.7}, "Mo1": {"Vzz_1e21_V_per_m2": -1.79, "asymmetry": 0.19, "Vzz_axis": "at 52° to its shortest bond (to Mo)", "isotope": "95Mo", "quadrupole_coupling_size_MHz": 0.952, "highest_NQR_line_MHz": 0.284}, "Mo2": {"Vzz_1e21_V_per_m2": -1.08, "asymmetry": 0.62, "Vzz_axis": "at 55° to its shortest bond (to Mo)", "isotope": "95Mo", "quadrupole_coupling_size_MHz": 0.576, "highest_NQR_line_MHz": 0.162}, "Mo3": {"Vzz_1e21_V_per_m2": -0.96, "asymmetry": 0.58, "Vzz_axis": "at 57° to its shortest bond (to Mo)", "isotope": "95Mo", "quadrupole_coupling_size_MHz": 0.513, "highest_NQR_line_MHz": 0.145}, "Mo4": {"Vzz_1e21_V_per_m2": -0.25, "asymmetry": 0.15, "Vzz_axis": "at 50° to its shortest bond (to Mo)", "isotope": "95Mo", "quadrupole_coupling_size_MHz": 0.136, "highest_NQR_line_MHz": 0.04}, "Mo5": {"Vzz_1e21_V_per_m2": -0.6, "asymmetry": 0.68, "Vzz_axis": "along b", "isotope": "95Mo", "quadrupole_coupling_size_MHz": 0.32, "highest_NQR_line_MHz": 0.089}}}, "ground_state": {"method": "r²SCAN", "program": "dft", "energy_above_hull_meV_per_atom": 1, "magnetic_order": "none"}, "notes_on_the_results": {"notes": ["At Mo1, a coarser mesh of k-points changes the gradient by 6%.", "At Mo2, a coarser mesh of k-points changes the gradient by 8%.", "At Mo3, a coarser mesh of k-points changes the gradient by 7%.", "At Mo4, a coarser mesh of k-points changes the gradient by 19%.", "At Mo5, a coarser mesh of k-points changes the gradient by 12%.", "By Löwdin's projections, Mo1's d orbitals hold 5.21 electrons, and dxy + dx²−y² − (dxz + dyz)/2 − dz² is 0.00, with z along the axis of Vzz; Mo2's d orbitals hold 5.22 electrons, and dxy + dx²−y² − (dxz + dyz)/2 − dz² is 0.00, with z along the axis of Vzz; Mo3's d orbitals hold 5.27 electrons, and dxy + dx²−y² − (dxz + dyz)/2 − dz² is 0.00, with z along the axis of Vzz. These counts move charge from anions to cations, so they compare only between sites with like neighbours, and to about 0.03 electron. A positive imbalance makes Vzz more positive, but uneven p orbitals, which aren't counted, often outweigh it.", "At Ta, a coarser mesh of k-points may change the gradient by up to a quarter, or by 0.04 × 10²¹ V/m² where it is small."]}, "run_times": {"this_property": ["r²SCAN single point with electric field gradients, 2 runs (11 atoms): 11 s (560 k-points) and 21 s (1,323 k-points) on 16 vCPUs (AMD EPYC).", "r²SCAN single point (11 atoms, 560 k-points): 17 s on 16 vCPUs (AMD EPYC).", "Together these used 13 vCPU-minutes."]}}